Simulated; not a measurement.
{"formula": "CoP", "space_group": "Pnma", "property": "relaxed structure and ground state", "method": {"name": "r²SCAN", "program": "VASP 6.6.1", "in_general": "The crystal is relaxed with density functional theory in VASP, a plane-wave PAW code, using r²SCAN, a meta-GGA functional, with spin. DFT starts from a learned potential's guess (PET-MAD or PET-OMat) where that lies near the starting structure, and from the starting structure too where the guess goes far. A few collinear magnetic orders are tried wherever a moment survives, and the relaxation keeps the starting symmetry unless such an order lowers it. All this is at 0 K, for perfectly ordered crystals, without zero-point energy, spin–orbit coupling, a Hubbard U or long-range dispersion forces. VASP gives the energies, forces and stresses, and our own optimiser moves the atoms and the cell, with the stress corrected for the finite cutoff.", "caveats": ["In our tests r²SCAN made most magnetic metals' net moments too large, a few by over half. A weak moment can be several times too large, and even a large one may not be real.", "r²SCAN puts the magnetic metals Cr, Fe and Co too low in energy beside many of their compounds, so one that has been made can seem unstable, most of all where that element is among its competing phases. In our tests, the formation energies of CoSb, Co₂P, Zr₂Co, HfCo₂, FeGe, FeSi and Cr₃Si lay about 0.1 to 0.2 eV per atom above measured ones, but those of Pt's alloys with Cr or Fe (CrPt₃, FePt, FePt₃ and Fe₃Pt) lay about as far below."]}, "notes": ["r²SCAN puts the magnetic metals Cr, Fe and Co too low in energy beside many of their compounds, so one that has been made can seem unstable, most of all where that element is among its competing phases. In our tests, the formation energies of CoSb, Co₂P, Zr₂Co, HfCo₂, FeGe, FeSi and Cr₃Si lay about 0.1 to 0.2 eV per atom above measured ones, but those of Pt's alloys with Cr or Fe (CrPt₃, FePt, FePt₃ and Fe₃Pt) lay about as far below.", "In our tests r²SCAN made most magnetic metals' net moments too large, a few by over half. A weak moment can be several times too large, and even a large one may not be real."], "caution": "Some of these results are doubtful; see the notes after them.", "values": {"volume_Å3_per_atom": 11.3, "density_g_per_cm3": 6.61, "formation_energy_eV_per_atom": -0.499, "cohesive_energy_eV_per_atom": 4.55, "band_gap_eV": 0.0, "magnetic_order": "ferromagnetic", "net_spin_moment_μB_per_formula_unit": 0.29, "largest_atomic_spin_moment_μB": 0.31}, "structure": {"cell": {"a": 5.001, "b": 3.259, "c": 5.544}, "sites": [["Co", "4c", -0.0015, 0.25, 0.2014], ["P", "4c", 0.1922, 0.25, 0.581]], "relaxed_in": "r²SCAN", "starting_structure": "a measured one from the Crystallography Open Database", "before_relaxation": {"space_group": "Pnma", "cell": {"a": 5.076, "b": 3.281, "c": 5.599}, "sites": [["Co", "4c", 0.005, 0.25, 0.2], ["P", "4c", 0.19, 0.25, 0.57]]}}, "measured": ["Measured at an unlisted temperature: a = 5.076 Å, b = 3.281 Å and c = 5.599 Å (Wyckoff, Crystal Structures, volume 1, 1963; COD 9008928). The relaxed volume is 3.1% smaller. In the measured cell, the relaxed fractional coordinates put every atom within 0.07 Å of its measured place."], "notes_on_the_results": {"notes": ["Relaxed CoP: space group Pnma, 8 atoms in the primitive cell, 11.30 Å³ per atom, 6.61 g/cm³", "Neighbours: Co has 6 P at 2.19 to 2.34 Å and 4 Co (2 at 2.56 and 2 at 2.76 Å) [CoP₆ octahedron, angles 72 to 105°]. P has 6 Co at 2.19 to 2.34 Å.", "Formation energy: −0.499 eV per atom, from ferromagnetic fcc Co (space group Fm-3m, lower in r²SCAN than its usual form) and black P (space group Cmce; measured enthalpies usually start from red P or else from white P, which lies higher).", "Magnetism: ferromagnetic, with a net moment of 0.29 μB per formula unit (μ₀M = 0.151 T). The moments within atomic spheres, whose radii are about 0.4 of each atom's shortest bond and so grow with it, are Co 0.31 μB. DFT often gives a metal weak moments that the real one lacks, so these may not be real.", "This is the lowest state found from 14 collinear starts. On the structure relaxed from parallel spins, rougher runs with fewer k-points give the states these energies in meV per Co, by the share of Co–Co pairs that are opposed: parallel, 0; none at 2.56 Å, half at 2.76 Å and all at 5.54 Å, +9.5; none at 2.56 Å, half at 2.76 Å and none at 5.54 Å, +10.7; half at 2.56 Å, none at 2.76 Å and none at 5.54 Å, +12.2. With each relaxed and with the full k-points, the best other state lies 7.5 meV per Co higher. The list leaves out the state without moments, which lies at +15.9.", "Band gap (r²SCAN): none, so it is a metal. The density of states at the Fermi level, averaged over about 0.1 eV, is 0.31 per eV per atom. Its spin polarisation is 53%, in favour of the majority spin."]}, "run_times": {"this_calculation": ["VASP, r²SCAN single point, 12 runs: from 91 s (8 atoms, 54 k-points, spin-polarised, light settings) to 11 min (16 atoms, 120 k-points, spin-polarised, light settings) on 4 vCPUs, summing to 47 min.", "VASP, r²SCAN single point, 10 runs (spin-polarised): from 2.9 min (8 atoms, 504 k-points) to 33 min (16 atoms, 189 k-points, light settings) on 16 vCPUs, summing to 88 min.", "The learned potential PET-OMat, finite-difference Hessian to precondition DFT's relaxation, 14 runs: from 8 s (8 atoms) to 14 s (16 atoms) on 4 vCPUs (AMD EPYC), summing to 2.5 min.", "VASP, r²SCAN relaxation, 11 runs: from 2.1 min (8 atoms, 224 k-points, 3 steps) to 71 min (16 atoms, 112 k-points, spin-polarised, 10 steps) on 16 vCPUs, summing to 4.3 h.", "VASP, r²SCAN relaxation, 3 runs (16 atoms, 256 k-points, spin-polarised): from 33 min to 57 min (both of those: 6 steps) on 32 vCPUs, summing to 2.4 h.", "VASP, r²SCAN single point with band energies (8 atoms, 512 k-points, bands at 225 k-points, spin-polarised): 10 min on 16 vCPUs (AMD EPYC).", "Together these used 174 vCPU-hours."]}}